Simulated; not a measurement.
{"material": "monolayer MoSe₂ on Au(100)", "family": "contacts to monolayer semiconductors", "design": {"channel": "MoSe2", "contact": "Au", "face": "(100)"}, "system": "monolayer MoSe₂ on Au(100)", "channel": "MoSe₂", "contact": "Au", "contact_structure": "fcc", "contact_face": "(100)", "method": "One unstrained sheet on a slab of the contact, relaxed in r²SCAN+rVV10 by our DFT code, with 0.1 eV of Gaussian smearing, from a structure that the learned potential PET-MAD had chosen and relaxed. The free sheet's HSE06 band edges, with spin–orbit shifts from r²SCAN in VASP, are placed by the electrostatic potential at the sheet's innermost atoms. The values are the cells' weighted mean.", "check_against_measurements": {"summary": "Against published spectra of 18 monolayers on clean conductors (such as those of Bruix et al.), hole barriers were 0.20 eV off (root mean square, and 0.64 at worst), and the change from one channel to another 0.13 eV off, while three monolayer transistors' electron barriers (Xing et al. and Liu et al.) were 0.16 to 0.63 eV under the calculated ones. The change from one contact to another is much less sure: in those spectra it was 0.23 eV off, no better than predicting no change (0.20), and in devices, mostly of thicker flakes that were calculated as one sheet, it was 0.34 eV off against 0.42, a gain that rests on one laboratory's series, with only 5 of 14 large calculated changes measured at half their size or more. One more measured contact gave no result, as its relaxation didn't settle. A later comparison, with one spectrum each of MoSSe, WSSe, PtTe₂, phosphorene, arsenene and PbI₂ (such as that of Sakano et al.), was worse: their hole barriers were 0.38 eV off (0.73 for phosphorene), and a change of channel 0.41 eV, against 0.73 for predicting none. Beyond those, only the dichalcogenides of Mo and W, PtSe₂, InSe and GaSe were compared. The other properties, the metallic compounds and most of the other contacts weren't.", "properties": {"electron barrier": {"bar": "missed, with an error of 0.23 eV in a change of contact in spectra, against 0.20 for predicting no change, though it met the bar in devices and, over all the spectra, for a change of channel", "least_change_taken_as_resolved": "0.45 eV"}, "hole barrier": {"bar": "missed, with an error of 0.23 eV in a change of contact in spectra, against 0.20 for predicting no change, though it met the bar in devices and, over all the spectra, for a change of channel", "least_change_taken_as_resolved": "0.45 eV"}}, "failed": {"a barrier's change between two contacts, against spectra": "an error in a change of 0.23 eV, against a bar of 0.40 and 0.20 for predicting no change, though it beat that against devices"}}, "limits": "This is an ideal, clean and static contact to an undoped sheet, unlike a metal that is evaporated straight onto one. The free sheet's edges are moved rigidly, which leaves out the contact's screening of the gap and the mixing of their states. Barriers read from transistors can be far lower. Only pure Fe, Co and Ni have spin, and no charge density wave is looked for, though a contact's free top layer can relax into one. The sheet can shift one thin slab's work function by up to about 0.3 eV.", "caution": "Some of these results are doubtful; see the notes after them.", "definitions": "The electron barrier is the sheet's conduction edge less the Fermi level, and the hole barrier the Fermi level less its valence edge. The spacing is between the two facing planes of atoms. The work of separation parts the two without letting either relax.", "free_sheet": {"structure": "2H", "lattice_A": [3.304, 3.304], "ionisation_energy_eV": 5.622, "electron_affinity_eV": 3.817}, "values": {"electron_barrier_eV": 0.748, "hole_barrier_eV": 1.057, "work_function_of_slab_underside_eV": 5.205, "vacuum_level_change_on_adding_sheet_eV": -0.644, "rigid_work_of_separation_J_per_m2": 0.788, "spacing_between_outer_planes_A": 2.726}, "cells": [{"contact_thickness": "5 planes", "contact_strains": [-0.0029, -0.0131], "area_A2": 66.16, "weight": 0.5, "values": {"electron_barrier_eV": 0.765, "hole_barrier_eV": 1.041, "work_function_of_slab_underside_eV": 5.21, "vacuum_level_change_on_adding_sheet_eV": -0.629, "rigid_work_of_separation_J_per_m2": 0.799, "spacing_between_outer_planes_A": 2.724}, "largest_force_eV_per_A": 0.031, "structure_from_learned_potential": {"cell_A": [[0.0, 5.722, 0.0], [-11.563, -2.861, 0.0], [0.0, 0.0, 28.441]], "symbols": ["Mo", "Se", "Se", "Mo", "Se", "Se", "Mo", "Se", "Se", "Mo", "Se", "Se", "Mo", "Se", "Se", "Mo", "Se", "Se", "Mo", "Se", "Se", "Au", "Au", "Au", "Au", "Au", "Au", "Au", "Au", "Au", "Au", "Au", "Au", "Au", "Au", "Au", "Au", "Au", "Au", "Au", "Au", "Au", "Au", "Au", "Au", "Au", "Au", "Au", "Au", "Au", "Au", "Au", "Au", "Au", "Au", "Au", "Au", "Au", "Au", "Au", "Au"], "positions_A": [[-10.107, 1.04, 19.77], [-10.107, 2.944, 21.436], [-10.105, 2.938, 18.116], [-6.806, 1.04, 19.772], [-6.8, 2.944, 21.44], [-6.785, 2.938, 18.122], [-8.451, 3.895, 19.773], [-8.457, 5.805, 21.439], [-8.462, 5.802, 18.131], [-3.504, 1.036, 19.775], [-3.495, 2.944, 21.44], [-3.481, 2.939, 18.131], [-5.147, 3.898, 19.775], [-5.156, 5.805, 21.441], [-5.17, 5.8, 18.13], [-0.2, 1.033, 19.773], [-0.194, 2.944, 21.438], [-0.188, 2.94, 18.132], [-1.844, 3.901, 19.772], [-1.851, 5.805, 21.44], [-1.864, 5.799, 18.12], [0.021, -0.001, 15.388], [-2.828, -0.008, 15.422], [-5.714, -0.007, 15.472], [-8.642, -0.0, 15.487], [-0.025, 2.861, 15.488], [-2.958, 2.854, 15.473], [-5.851, 2.853, 15.425], [-8.702, 2.86, 15.39], [-10.118, 1.43, 13.357], [-1.445, 4.292, 13.357], [-4.336, 4.292, 13.357], [-7.227, -1.43, 13.357], [-10.118, -1.43, 13.357], [-1.445, 1.43, 13.357], [-4.336, 1.43, 13.357], [-7.227, 1.43, 13.357], [-8.672, 0.0, 11.232], [-11.563, 0.0, 11.232], [-2.891, 2.861, 11.232], [-5.781, 2.861, 11.232], [-8.672, 2.861, 11.232], [-11.563, 2.861, 11.232], [-2.891, 0.0, 11.232], [-5.781, 0.0, 11.232], [-7.227, -1.43, 9.1], [-10.118, -1.43, 9.1], [-1.445, 1.43, 9.1], [-4.336, 1.43, 9.1], [-7.227, 1.43, 9.1], [-10.118, 1.43, 9.1], [-1.445, 4.292, 9.1], [-4.336, 4.292, 9.1], [-5.781, 2.861, 7.0], [-8.672, 2.861, 7.0], [0.0, 0.0, 7.0], [-2.891, 0.0, 7.0], [-5.781, 0.0, 7.0], [-8.672, 0.0, 7.0], [0.0, 2.861, 7.0], [-2.891, 2.861, 7.0]]}, "structure_after_dft": {"cell_A": [[0.0, 5.722, 0.0], [-11.563, -2.861, 0.0], [0.0, 0.0, 28.441]], "symbols": ["Mo", "Se", "Se", "Mo", "Se", "Se", "Mo", "Se", "Se", "Mo", "Se", "Se", "Mo", "Se", "Se", "Mo", "Se", "Se", "Mo", "Se", "Se", "Au", "Au", "Au", "Au", "Au", "Au", "Au", "Au", "Au", "Au", "Au", "Au", "Au", "Au", "Au", "Au", "Au", "Au", "Au", "Au", "Au", "Au", "Au", "Au", "Au", "Au", "Au", "Au", "Au", "Au", "Au", "Au", "Au", "Au", "Au", "Au", "Au", "Au", "Au", "Au"], "positions_A": [[-10.102, 1.054, 19.763], [-10.102, 2.96, 21.424], [-10.101, 2.954, 18.095], [-6.8, 1.052, 19.765], [-6.796, 2.96, 21.424], [-6.785, 2.955, 18.098], [-8.449, 3.908, 19.766], [-8.453, 5.817, 21.42], [-8.456, 5.818, 18.103], [-3.499, 1.05, 19.767], [-3.491, 2.958, 21.424], [-3.481, 2.956, 18.101], [-5.142, 3.91, 19.766], [-5.151, 5.819, 21.424], [-5.16, 5.817, 18.102], [-0.192, 1.047, 19.766], [-0.189, 2.956, 21.421], [-0.186, 2.957, 18.103], [-1.841, 3.913, 19.765], [-1.845, 5.821, 21.424], [-1.856, 5.816, 18.099], [0.018, -0.01, 15.354], [-2.843, -0.008, 15.374], [-5.729, -0.007, 15.386], [-8.648, -0.006, 15.392], [-0.017, 2.855, 15.391], [-2.939, 2.856, 15.386], [-5.828, 2.854, 15.375], [-8.691, 2.851, 15.355], [-10.118, 1.43, 13.312], [-1.445, 4.292, 13.312], [-4.336, 4.292, 13.312], [-7.227, -1.43, 13.312], [-10.118, -1.43, 13.312], [-1.445, 1.43, 13.312], [-4.336, 1.43, 13.312], [-7.227, 1.43, 13.312], [-8.672, 0.0, 11.236], [-11.563, 0.0, 11.236], [-2.891, 2.861, 11.236], [-5.781, 2.861, 11.236], [-8.672, 2.861, 11.236], [-11.563, 2.861, 11.236], [-2.891, 0.0, 11.236], [-5.781, 0.0, 11.236], [-7.227, -1.43, 9.165], [-10.118, -1.43, 9.165], [-1.445, 1.43, 9.165], [-4.336, 1.43, 9.165], [-7.227, 1.43, 9.165], [-10.118, 1.43, 9.165], [-1.445, 4.292, 9.165], [-4.336, 4.292, 9.165], [-5.781, 2.861, 7.108], [-8.672, 2.861, 7.108], [0.0, 0.0, 7.108], [-2.891, 0.0, 7.108], [-5.781, 0.0, 7.108], [-8.672, 0.0, 7.108], [0.0, 2.861, 7.108], [-2.891, 2.861, 7.108]]}}, {"contact_thickness": "6 planes", "contact_strains": [-0.0029, -0.0131], "area_A2": 66.16, "weight": 0.5, "values": {"electron_barrier_eV": 0.731, "hole_barrier_eV": 1.074, "work_function_of_slab_underside_eV": 5.201, "vacuum_level_change_on_adding_sheet_eV": -0.659, "rigid_work_of_separation_J_per_m2": 0.778, "spacing_between_outer_planes_A": 2.729}, "largest_force_eV_per_A": 0.029, "structure_from_learned_potential": {"cell_A": [[0.0, 5.722, 0.0], [-11.563, -2.861, 0.0], [0.0, 0.0, 30.567]], "symbols": ["Mo", "Se", "Se", "Mo", "Se", "Se", "Mo", "Se", "Se", "Mo", "Se", "Se", "Mo", "Se", "Se", "Mo", "Se", "Se", "Mo", "Se", "Se", "Au", "Au", "Au", "Au", "Au", "Au", "Au", "Au", "Au", "Au", "Au", "Au", "Au", "Au", "Au", "Au", "Au", "Au", "Au", "Au", "Au", "Au", "Au", "Au", "Au", "Au", "Au", "Au", "Au", "Au", "Au", "Au", "Au", "Au", "Au", "Au", "Au", "Au", "Au", "Au", "Au", "Au", "Au", "Au", "Au", "Au", "Au", "Au"], "positions_A": [[-21.258, 3.9, 21.898], [-21.252, 5.805, 23.566], [-21.236, 5.799, 20.248], [-17.956, 3.896, 21.901], [-17.947, 5.805, 23.566], [-17.932, 5.8, 20.256], [-19.598, 6.758, 21.901], [-19.608, 8.666, 23.567], [-19.621, 8.661, 20.256], [-14.651, 3.894, 21.899], [-14.646, 5.804, 23.565], [-14.64, 5.801, 20.257], [-16.296, 6.762, 21.898], [-16.302, 8.666, 23.566], [-16.316, 8.66, 20.247], [-11.34, 3.895, 21.899], [-11.346, 5.804, 23.565], [-11.351, 5.801, 20.257], [-12.995, 6.761, 21.896], [-12.996, 8.666, 23.562], [-12.994, 8.66, 20.243], [-0.029, -0.001, 17.515], [-2.87, -0.0, 17.513], [-5.72, -0.007, 17.546], [-8.606, -0.007, 17.596], [0.03, 2.861, 17.612], [-2.914, 2.862, 17.613], [-5.846, 2.855, 17.598], [-8.739, 2.853, 17.55], [-10.118, 1.43, 15.482], [-1.445, 4.292, 15.482], [-4.336, 4.292, 15.482], [-7.227, -1.43, 15.482], [-10.118, -1.43, 15.482], [-1.445, 1.43, 15.482], [-4.336, 1.43, 15.482], [-7.227, 1.43, 15.482], [-8.672, 0.0, 13.357], [-11.563, 0.0, 13.357], [-2.891, 2.861, 13.357], [-5.781, 2.861, 13.357], [-8.672, 2.861, 13.357], [-11.563, 2.861, 13.357], [-2.891, 0.0, 13.357], [-5.781, 0.0, 13.357], [-7.227, -1.43, 11.23], [-10.118, -1.43, 11.23], [-1.445, 1.43, 11.23], [-4.336, 1.43, 11.23], [-7.227, 1.43, 11.23], [-10.118, 1.43, 11.23], [-1.445, 4.292, 11.23], [-4.336, 4.292, 11.23], [-5.781, 2.861, 9.1], [-8.672, 2.861, 9.1], [0.0, 0.0, 9.1], [-2.891, 0.0, 9.1], [-5.781, 0.0, 9.1], [-8.672, 0.0, 9.1], [0.0, 2.861, 9.1], [-2.891, 2.861, 9.1], [-4.336, 1.43, 7.0], [-7.227, 1.43, 7.0], [-10.118, 1.43, 7.0], [-1.445, 4.292, 7.0], [-4.336, 4.292, 7.0], [-7.227, -1.43, 7.0], [-10.118, -1.43, 7.0], [-1.445, 1.43, 7.0]]}, "structure_after_dft": {"cell_A": [[0.0, 5.722, 0.0], [-11.563, -2.861, 0.0], [0.0, 0.0, 30.567]], "symbols": ["Mo", "Se", "Se", "Mo", "Se", "Se", "Mo", "Se", "Se", "Mo", "Se", "Se", "Mo", "Se", "Se", "Mo", "Se", "Se", "Mo", "Se", "Se", "Au", "Au", "Au", "Au", "Au", "Au", "Au", "Au", "Au", "Au", "Au", "Au", "Au", "Au", "Au", "Au", "Au", "Au", "Au", "Au", "Au", "Au", "Au", "Au", "Au", "Au", "Au", "Au", "Au", "Au", "Au", "Au", "Au", "Au", "Au", "Au", "Au", "Au", "Au", "Au", "Au", "Au", "Au", "Au", "Au", "Au", "Au", "Au"], "positions_A": [[-21.252, 3.91, 21.884], [-21.247, 5.818, 23.542], [-21.236, 5.813, 20.218], [-17.95, 3.908, 21.886], [-17.943, 5.816, 23.543], [-17.932, 5.814, 20.22], [-19.593, 6.769, 21.886], [-19.602, 8.677, 23.543], [-19.612, 8.675, 20.22], [-14.643, 3.906, 21.885], [-14.641, 5.815, 23.54], [-14.637, 5.815, 20.221], [-16.292, 6.771, 21.884], [-16.297, 8.679, 23.542], [-16.307, 8.674, 20.219], [-11.337, 3.906, 21.885], [-11.341, 5.815, 23.54], [-11.345, 5.815, 20.221], [-12.991, 6.772, 21.882], [-12.99, 8.679, 23.542], [-12.99, 8.673, 20.216], [-0.021, -0.008, 17.467], [-2.872, -0.009, 17.466], [-5.733, -0.007, 17.487], [-8.618, -0.004, 17.5], [0.025, 2.856, 17.506], [-2.908, 2.856, 17.506], [-5.831, 2.857, 17.5], [-8.72, 2.855, 17.489], [-10.118, 1.43, 15.422], [-1.445, 4.292, 15.422], [-4.336, 4.292, 15.422], [-7.227, -1.43, 15.422], [-10.118, -1.43, 15.422], [-1.445, 1.43, 15.422], [-4.336, 1.43, 15.422], [-7.227, 1.43, 15.422], [-8.672, 0.0, 13.342], [-11.563, 0.0, 13.342], [-2.891, 2.861, 13.342], [-5.781, 2.861, 13.342], [-8.672, 2.861, 13.342], [-11.563, 2.861, 13.342], [-2.891, 0.0, 13.342], [-5.781, 0.0, 13.342], [-7.227, -1.43, 11.258], [-10.118, -1.43, 11.258], [-1.445, 1.43, 11.258], [-4.336, 1.43, 11.258], [-7.227, 1.43, 11.258], [-10.118, 1.43, 11.258], [-1.445, 4.292, 11.258], [-4.336, 4.292, 11.258], [-5.781, 2.861, 9.184], [-8.672, 2.861, 9.184], [0.0, 0.0, 9.184], [-2.891, 0.0, 9.184], [-5.781, 0.0, 9.184], [-8.672, 0.0, 9.184], [0.0, 2.861, 9.184], [-2.891, 2.861, 9.184], [-4.336, 1.43, 7.123], [-7.227, 1.43, 7.123], [-10.118, 1.43, 7.123], [-1.445, 4.292, 7.123], [-4.336, 4.292, 7.123], [-7.227, -1.43, 7.123], [-10.118, -1.43, 7.123], [-1.445, 1.43, 7.123]]}}], "notes_on_the_results": {"notes": ["some of the sheet's atoms lie about a bond's length from the contact's, so mixed states may lie in its gap"]}, "run_times": ["starting structure from the learned potential PET-MAD, 2 runs (61 to 69 atoms): 50 to 58 s each on 16 vCPUs (AMD EPYC, Intel Xeon).", "r²SCAN+rVV10 relaxation in our DFT code, 2 runs (61 to 69 atoms): 264 to 574 s each on 16 vCPUs (AMD EPYC, Intel Xeon).", "r²SCAN+rVV10 single point in our DFT code (61 atoms): 281 s on 16 vCPUs (AMD EPYC).", "r²SCAN+rVV10 single points on the whole and its two parts in our DFT code, 2 runs (61 to 69 atoms): 156 to 158 s each on 16 vCPUs (AMD EPYC).", "r²SCAN+rVV10 single point in our DFT code (69 atoms): 125 s on 60 vCPUs (AMD EPYC)."]}